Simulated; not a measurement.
{"formula": "Ba(C2H2O4)(C2O4)·2H2O", "space_group": "C2/c", "property": "relaxed structure and formation energy", "method": {"name": "r²SCAN+rVV10", "program": "dft", "known_error": "On molecular and organic crystals with hydrogen in our tests, none with a Hubbard U, it put 14 formation energies 0.1 eV per atom below their measured enthalpies, and made volumes 5% too small, on average. Its competing phases and elements may have used one too. Put on one zero, their energies agreed within 0.13 meV per atom in nine of ten, but about one magnetic run in fifty ended in another state."}, "notes": ["A learned potential took the relaxation's first steps, and DFT finished it. No distortion of lower symmetry was looked for, except any that an order of spins or orbitals brings, so the crystal may be unstable against one.", "The hull is built from a list of measured and predicted phases of these elements, in the same method. Most of those were relaxed by a learned potential and then loosely by DFT, which in a few left the potential's cell as it was.", "The formation energy leaves out zero-point energy, which matters with so much hydrogen.", "A label such as H1 counts that element's sites, in the structure's order.", "The formation energy is relative to bcc Ba, H₂ molecules, graphite and O₂ molecules.", "Our list of phases has no other structure of this formula, so none was compared.", "The gap in r²SCAN+rVV10 is typically 20 to 30% too narrow, by our tests."], "values": {"formation_energy_eV_per_atom": -1.398, "energy_above_hull_meV_per_atom": 49, "cohesive_energy_eV_per_atom": 5.0, "band_gap_eV": 3.75, "gap_is_direct": false, "least_direct_gap_eV": 3.79, "density_g_per_cm3": 2.79, "volume_Å3_per_atom": 9.97, "magnetic_order": "none", "dimensions_of_bonding": 3, "is_polar": false, "nearest_neighbours_Å": {"H–O": 0.97, "C–O": 1.22, "Ba–O": 2.8}, "neighbours": {"Ba": "12 O at 2.80 to 3.14 Å [distorted BaO₁₂ icosahedron]", "H1": "2 O at 1.07 and 1.39 Å (174° apart)", "H2": "1 O at 0.98 Å, facing 1 O at 1.76 Å (O–H···O 177°)", "H3": "1 O at 0.97 Å, facing 1 O at 2.05 Å (O–H···O 170°)", "C1 and C2": "2 O at 1.22 to 1.30 Å (126° apart) and 1 C at 1.54 to 1.55 Å", "O1": "1 C at 1.22 Å and 2 Ba at 2.97 and 3.14 Å", "O2": "1 H at 1.07 Å, 1 C at 1.30 Å and 1 Ba at 2.86 Å", "O3": "1 C at 1.27 Å, 1 H at 1.39 Å and 1 Ba at 2.80 Å", "O4": "2 H at 0.97 and 0.98 Å (105° apart) and 1 Ba at 2.84 Å", "O5": "1 C at 1.24 Å and 1 Ba at 2.89 Å"}, "lowest_mixture_of_other_formulas": [{"formula": "H2O", "space_group": "R-3", "share_of_atoms": 0.429, "formation_energy_eV_per_atom": -1.067, "structure_is_from": "the Materials Project"}, {"formula": "CO2", "space_group": "Pa-3", "share_of_atoms": 0.286, "formation_energy_eV_per_atom": -1.384, "structure_is_from": "the Materials Project"}, {"formula": "BaCO3", "space_group": "Pnma", "share_of_atoms": 0.238, "formation_energy_eV_per_atom": -2.494, "structure_is_from": "the Materials Project"}, {"formula": "C", "share_of_atoms": 0.048}], "energy_above_that_mixture_meV_per_atom": 49}, "structure": {"cell": {"a": 14.295, "b": 5.323, "c": 12.261, "beta": 116.15}, "sites": [["Ba", "4e", 0, 0.1613, 0.25], ["H", "8f", 0.1076, 0.0841, 0.0452], ["H", "8f", 0.1901, 0.2655, 0.8137], ["H", "8f", 0.2324, 0.0814, 0.7489], ["C", "8f", 0.0239, 0.3875, 0.9818], ["C", "8f", 0.2341, 0.1619, 0.5391], ["O", "8f", 0.0111, 0.3575, 0.8776], ["O", "8f", 0.0772, 0.2418, 0.0737], ["O", "8f", 0.1372, 0.1195, 0.4971], ["O", "8f", 0.1881, 0.0896, 0.7901], ["O", "8f", 0.197, 0.4233, 0.3646]], "relaxed_in": "r²SCAN+rVV10", "before_relaxation": {"source": "a calculated one from the Materials Project", "space_group": "C2/c", "cell": {"a": 14.58, "b": 5.481, "c": 12.561, "beta": 115.71}, "sites": [["Ba", "4e", 0, 0.1734, 0.25], ["H", "8f", 0.1088, 0.0941, 0.0432], ["H", "8f", 0.1841, 0.2609, 0.8118], ["H", "8f", 0.2216, 0.0808, 0.7428], ["C", "8f", 0.0247, 0.3925, 0.982], ["C", "8f", 0.235, 0.1587, 0.5378], ["O", "8f", 0.0132, 0.3666, 0.8796], ["O", "8f", 0.078, 0.2484, 0.0716], ["O", "8f", 0.1402, 0.1043, 0.4952], ["O", "8f", 0.1803, 0.0893, 0.7867], ["O", "8f", 0.1969, 0.4206, 0.3665]]}}, "notes_on_the_results": {"notes": ["Through its 12 O, Ba shares edges with 2 Ba. That count leaves out C.", "The relaxed crystal is itself among the listed phases, one from the Materials Project, and the Materials Project or the COD lists a sample in its space group.", "No moments survive from a start with parallel spins.", "The band gap is indirect, from Γ to the zone-boundary point k = (0.5, 0.5, −0.5). The least direct gap lies at the zone-boundary point k = (0.5, 0.5, −0.5). Here k is in the reciprocal axes of the conventional cell."]}, "run_times": {"relaxation_and_ground_state": ["The learned potential PET-MAD, first guess at the structure, which DFT may not use (42 atoms): 12 s on 4 vCPUs (Intel Xeon).", "r²SCAN+rVV10 single point, 2 runs (42 atoms): 16 s (25 k-points, spin-polarised) and 16 s (108 k-points) on 16 vCPUs (AMD EPYC).", "r²SCAN+rVV10 relaxation (42 atoms, 25 k-points, 10 steps): 17 s on 16 vCPUs (AMD EPYC).", "r²SCAN+rVV10 single point with band energies, 2 runs (42 atoms, 30 k-points): 12 s (bands at 21 k-points) and 18 s (bands at 64 k-points) on 16 vCPUs (AMD EPYC).", "Together these used 22 vCPU-minutes."]}}